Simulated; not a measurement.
{"formula": "AgSnSbTe3", "space_group": "P2_1/m", "property": "effective masses", "method": {"name": "r²SCAN+rVV10 without spin–orbit coupling or phonons, as the bare bands' conductivity masses, averaged over each edge's carriers at 300 K", "program": "The DFT code and BoltzTraP2 26.3.1", "known_error": "In our tests against HSE06 with spin–orbit coupling, r²SCAN's mean masses were 8% off for the electrons of 12 semiconductors and 13% off for the holes of nine, which were mostly too light."}, "notes": ["A carrier's mass is the harmonic mean over directions.", "The distance to the next band is the least at one k-point, among the states within 0.1 eV of the edge.", "Spin–orbit coupling on its heavy atoms can change the masses markedly.", "Coordinates of k are in the reciprocal axes of the conventional cell.", "The remaining notes are on the crystal's structure and ground state.", "r²SCAN+rVV10 puts Cu's and Ag's filled d levels too high, so such a compound's gap is typically 0.6 to 1.1 eV too narrow, and can close."], "structure": {"cell": {"a": 8.74, "b": 4.293, "c": 9.81, "beta": 101.67}, "sites": [["Ag", "2e", 0.0689, 0.25, 0.0848], ["Sn", "2e", 0.2038, 0.25, 0.7818], ["Sb", "2e", 0.6805, 0.25, 0.6323], ["Te", "2e", 0.0871, 0.25, 0.3733], ["Te", "2e", 0.5782, 0.25, 0.3327], ["Te", "2e", 0.7304, 0.25, 0.9831]], "relaxed_in": "r²SCAN+rVV10", "starting_structure": "a calculated one from the Alexandria database"}, "values": {"electron_mass_mₑ": 0.28, "electron_masses_by_direction_mₑ": {"at 18° from a": 0.17, "along b": 0.3, "at 18° from the normal to the ab plane": 0.64}, "electron_density_of_states_mass_mₑ": 1.4, "effective_density_of_conduction_states_at_300_K_per_cm3": 4.2e+19, "conduction_bottom_at": "near k = (0.18, 0.41, 0.34)", "distance_to_the_next_conduction_band_eV": 0.0, "hole_mass_mₑ": 0.29, "hole_masses_by_direction_mₑ": {"along b": 0.15, "at 2° from [101]": 0.5, "at 9° from [10−1]": 0.64}, "hole_density_of_states_mass_mₑ": 1.0, "effective_density_of_valence_states_at_300_K_per_cm3": 2.7e+19, "valence_top_at": "near k = (0.14, 0.06, −0.23)", "distance_to_the_next_valence_band_eV": 0.34}, "ground_state": {"method": "r²SCAN+rVV10", "program": "dft", "energy_above_hull_meV_per_atom": 52, "magnetic_order": "none"}, "notes_on_the_results": {"notes": ["The conduction band comes within 0.02 eV of its bottom at a point near k = (0, 0.46, 0.22) too."]}, "run_times": {"this_property": ["r²SCAN+rVV10 single point with band energies, 6 runs (12 atoms, 72 k-points): from 11 s (bands at 48 k-points) to 35 s (bands at 278 k-points) on 16 vCPUs (AMD EPYC), summing to 2.5 min.", "r²SCAN+rVV10 single point with band energies (12 atoms, 72 k-points, bands at 2 k-points): 14 s on 4 vCPUs (AMD EPYC).", "BoltzTraP2, band interpolation and Boltzmann transport (12 atoms, 5 bands, 805 irreducible k-points): 25 s on 4 vCPUs (AMD EPYC).", "Together these used 43 vCPU-minutes."]}}